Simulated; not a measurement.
{"formula": "Rb3LiZn2F9", "space_group": "P-3m1", "property": "orbital make-up of the electronic states", "method": {"name": "r²SCAN, with Löwdin's projections of the states", "program": "our DFT code", "known_error": "In our tests on 61 crystals, our DFT code and VASP agreed within 0.05 eV on a centre and 1 point on a share nine times in ten, but another choice of orbitals often changes a share by 10 to 60% of itself, and typically moves a centre by 0.1 eV, or by 0.3 for an early metal's d and 0.7 for a metal's p."}, "notes": ["Our DFT code projects the states on free atoms' orbitals, made orthogonal by Löwdin's method, and our own script averages over energy, so counts and shares are approximate.", "A shell's centre is the mean energy of the middle 80% of its filled states, over all its element's atoms, and its marks are the means around their 10% and 90% points. Its count includes its share of the bonds, so a formally empty shell has one too.", "What a shell has below the lowest energy that is counted, as in the 2s bands of N, O and F, is left out, so its count can be short.", "In our tests against measurement (in arXiv:1505.05245 and arXiv:2007.11150), r²SCAN put the d states of Zn and Cd 1.6 to 3.2 eV too high.", "Energies are from the Fermi level, and states are counted down to −12 eV, or −17 for Rb 4p and Zn 3d. A shell may have gaps between its marks, so its centre is a mean and needn't be a level. Weight in a distant band can pull a mark far out, and the centre too.", "Densities of states are of both spins, and are converged to about 5%, except beside narrow peaks and in dips. Those at the Fermi level are averaged over about 0.1 eV, so beside a steep edge they take in its tail.", "The empty d shell of Rb isn't projected on, though those of Ca, Sr and Ba are. So the other atoms' figures take in part of that weight, and can read up to about a fifth higher than they would beside one of those three.", "The rest of the states lies in shells that aren't named, such as most elements' outer s, or in no orbital, as between the atoms. Most metals' empty p shells aren't projected on, so their neighbours' counts and shares take in part of that weight.", "These states are calculated without spin–orbit coupling, which would split Rb 4p.", "The remaining notes are on the crystal's structure and ground state.", "Without a U, r²SCAN can turn an insulating oxide or halide with moments into a metal.", "r²SCAN can give a metal moments that are too large, or that the real one lacks, and can choose the wrong order."], "caution": "The crystal's structure or ground state is in some doubt; see the notes after the results.", "values": {"filled_shells": {"Rb 4p": {"electrons_per_atom": 6.0, "centre_eV": -6.85, "lower_mark_eV": -7.1, "upper_mark_eV": -5.9}, "Zn 3d": {"electrons_per_atom": 9.8, "centre_eV": -4.01, "lower_mark_eV": -5.1, "upper_mark_eV": -1.3}, "F 2p": {"electrons_per_atom": 5.7, "centre_eV": -1.73, "lower_mark_eV": -4.2, "upper_mark_eV": -0.7}}, "states_at_the_fermi_level_per_eV_per_atom": 0.2, "mean_states_per_eV_per_atom_in_ranges_from_the_fermi_level": {"−1.5 to 0 eV": 1.34, "−0.3 to 0 eV": 0.19, "0 to 0.3 eV": 0.22, "0 to 1.5 eV": 0.044}, "shares_at_the_fermi_level_percent": {"F 2p": 71, "Zn 3d": 28, "the rest": 1}, "states_at_the_fermi_level_per_eV_per_atom_of_its_element": {"Zn 3d": 0.43, "F 2p": 0.24}}, "structure": {"cell": {"a": 5.766, "c": 7.096}, "sites": [["Rb", "1a", 0, 0, 0], ["Rb", "2d", "1/3", "2/3", 0.3433], ["Li", "1b", 0, 0, 0.5], ["Zn", "2d", "1/3", "2/3", 0.8313], ["F", "3e", 0.5, 0, 0], ["F", "6i", 0.1708, 0.8292, 0.6778]], "relaxed_in": "r²SCAN", "starting_structure": "a calculated one from the Alexandria database"}, "ground_state": {"method": "r²SCAN", "program": "our DFT code", "energy_above_hull_meV_per_atom": 3, "magnetic_order": "ferromagnetic", "kind_of_order_is_decided_in_this_method": false}, "notes_on_the_results": {"notes": ["Within 1.5 eV of the Fermi level the density of states, per eV and atom and averaged over about 0.1 eV, is highest (2.47) at −1.15 eV. It stays above half of that from −1.63 to −0.68 eV, which reaches beyond those 1.5 eV. Within 1.5 eV of the Fermi level it is lowest (0.000) at the upper end of that range.", "The remaining notes are on the crystal's structure and ground state.", "The magnetic order is undecided, since the lowest states are too close to rank with confidence.", "The Zn ions lie on a symmetry axis and, by a rough count from the net moment, may have their d level partly filled, and no run started from a Jahn–Teller distortion that alternates from ion to ion. So r²SCAN could have missed a gap that needs such a distortion, or an order of the orbitals or charges.", "The ground state's Fermi level lies about 0.2 eV below a gap of about 6.1 eV, with 1 hole between them for every 15 atoms."]}, "run_times": {"this_property": ["Our DFT code, r²SCAN single point with density of states (15 atoms, 245 k-points, 1,690-point k-mesh for the density of states, spin-polarised): 73 s on 16 vCPUs (Intel Xeon)."]}}